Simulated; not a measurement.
{"formula": "Hf4IrAs", "space_group": "P4/mcc", "property": "Bader charges", "method": {"name": "r²SCAN, with Bader's analysis of the density", "program": "our DFT code", "known_error": "In our tests on over 100 crystals, our DFT code's and VASP's mean charges of an element differed by 0.01 e in the median, and by about 0.3 e at most, in perchlorates, where our DFT code's match a calculation with all the electrons."}, "notes": ["A Bader charge is not an oxidation state: in a salt it's usually smaller, and in an alloy it also counts how the atoms share the space.", "Our own script averages the atoms' charges, and gives any maximum of the density on a bond between two like atoms of a non-metal or metalloid to those atoms.", "Electrons between the atoms, as in an electride, count as an atom's unless the density has a maximum there.", "The values leave out spin–orbit coupling."], "structure": {"cell": {"a": 6.486, "c": 5.556}, "sites": [["Hf", "8m", 0.1559, 0.3336, 0], ["Ir", "2a", 0, 0, 0.25], ["As", "2c", 0.5, 0.5, 0.25]], "relaxed_in": "r²SCAN", "starting_structure": "a calculated one, made by putting other elements into a structure from the Materials Project or the Crystallography Open Database and relaxing it with the learned potential PET-OMat"}, "values": {"mean_charges_e": {"Hf": 0.98, "Ir": -2.33, "As": -1.58}, "mean_basin_volumes_Å3": {"Hf": 17.6, "Ir": 24.2, "As": 22.2}}, "ground_state": {"method": "r²SCAN", "program": "our DFT code", "energy_above_hull_meV_per_atom": 72, "magnetic_order": "none"}, "repeats": [{"of": "Bader's analysis", "report": ["The program critic2 divided VASP's r²SCAN density of our DFT code's structure among the atoms by Bader's method.", "Bader charges, in e, as each element's mean: Hf +0.95, Ir −2.24 and As −1.54."]}], "run_times": {"this_property": ["Our DFT code, r²SCAN single point with Bader charges (12 atoms, 384 k-points): 2.0 min on 4 vCPUs (Intel Xeon)."]}}